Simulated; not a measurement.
{"formula": "Li2PrCoH8", "space_group": "P-3m1", "property": "Bader charges", "method": {"name": "r²SCAN, with Bader's analysis of the density", "program": "our DFT code", "known_error": "In our tests on ten compounds of lanthanides with 4f in the core, our DFT code's charge on the lanthanide was 0.03 to 0.08 e higher than VASP's, and no other element's differed by more."}, "notes": ["Sites are numbered by element in the order of the structure's list, and are given only where an element's atoms differ by 0.05 e or more.", "A Bader charge is not an oxidation state: in a salt it's usually smaller, and in an alloy it also counts how the atoms share the space.", "Our own script averages the atoms' charges, and gives any maximum of the density on a bond between two like atoms of a non-metal or metalloid to those atoms.", "The remaining notes are on the crystal's structure and ground state.", "Pr is calculated as trivalent, with its 4f electrons held in the core, so their moment and levels are left out. Its PAW file is pslibrary's, regenerated with an added f projector that was set by agreement with VASP.", "The gap in r²SCAN is typically 20 to 30% too narrow, by our tests."], "values": {"mean_charges_e": {"Li": 0.88, "Pr": 1.98, "Co": 0.25, "H": -0.5}, "charges_of_unlike_sites_e": {"H1": -0.68, "H2": -0.44}, "mean_basin_volumes_Å3": {"Li": 3.2, "Pr": 19.3, "Co": 10.9, "H": 7.9}}, "structure": {"cell": {"a": 4.372, "c": 6.057}, "sites": [["Li", "2d", "1/3", "2/3", 0.3926], ["Pr", "1a", 0, 0, 0], ["Co", "1b", 0, 0, 0.5], ["H", "2d", "1/3", "2/3", 0.0583], ["H", "6i", 0.1618, 0.8382, 0.6475]], "relaxed_in": "r²SCAN", "starting_structure": "a calculated one from the Alexandria database"}, "ground_state": {"method": "r²SCAN", "program": "our DFT code", "energy_above_hull_meV_per_atom": 0, "magnetic_order_without_4f_moments": "none"}, "run_times": {"this_property": ["Our DFT code, r²SCAN single point with Bader charges (12 atoms, 450 k-points): 18 s on 4 vCPUs (Intel Xeon)."]}}